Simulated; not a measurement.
{"formula": "Sc2Mg2Ru", "space_group": "I4/mmm", "property": "orbital make-up of the electronic states", "method": {"name": "r²SCAN, with Löwdin's projections of the states", "program": "our DFT code", "known_error": "In our tests on 61 crystals, our DFT code and VASP agreed within 0.05 eV on a centre and 1 point on a share nine times in ten, but another choice of orbitals often changes a share by 10 to 60% of itself, and typically moves a centre by 0.1 eV, or by 0.3 for an early metal's d and 0.7 for a metal's p."}, "notes": ["Our DFT code projects the states on free atoms' orbitals, made orthogonal by Löwdin's method, and our own script averages over energy, so counts and shares are approximate.", "A shell's centre is the mean energy of the middle 80% of its filled states, over all its element's atoms, and its marks are the means around their 10% and 90% points. Its count includes its share of the bonds, so a formally empty shell has one too.", "Energies are from the Fermi level, and states are counted down to −12 eV, or −17 for Sc 3d. A shell may have gaps between its marks, so its centre is a mean and needn't be a level. Weight in a distant band can pull a mark far out, and the centre too.", "Densities of states are of both spins, and are converged to about 5%, except beside narrow peaks and in dips. Those at the Fermi level are averaged over about 0.1 eV, so beside a steep edge they take in its tail.", "The d shell of Sc is wide enough to take in part of the neighbours' states, so its weight in the filled states and at the Fermi level can be too high."], "caution": "Some of these results are doubtful; see the notes after them.", "values": {"filled_shells": {"Sc 3d": {"electrons_per_atom": 1.9, "centre_eV": -1.82, "lower_mark_eV": -3.3, "upper_mark_eV": -0.4}, "Ru 4d": {"electrons_per_atom": 7.5, "centre_eV": -2.27, "lower_mark_eV": -3.3, "upper_mark_eV": -1.3}}, "states_at_the_fermi_level_per_eV_per_atom": 0.45, "mean_states_per_eV_per_atom_in_ranges_from_the_fermi_level": {"−1.5 to 0 eV": 0.59, "−0.3 to 0 eV": 0.43, "0 to 0.3 eV": 0.42, "0 to 1.5 eV": 0.74}, "shares_at_the_fermi_level_percent": {"Sc 3d": 39, "Ru 4d": 14, "the rest": 47}, "states_at_the_fermi_level_per_eV_per_atom_of_its_element": {"Sc 3d": 0.43, "Ru 4d": 0.31}}, "structure": {"cell": {"a": 3.245, "c": 19.581}, "sites": [["Sc", "4e", 0, 0, 0.4225], ["Mg", "4e", 0, 0, 0.1973], ["Ru", "2a", 0, 0, 0]], "relaxed_in": "r²SCAN", "starting_structure": "a calculated one, made by putting other elements into a structure from the Materials Project or the Crystallography Open Database and relaxing it with the learned potential PET-OMat"}, "ground_state": {"method": "r²SCAN", "program": "our DFT code", "energy_above_hull_meV_per_atom": 0, "magnetic_order": "none"}, "notes_on_the_results": {"notes": ["Within 1.5 eV of the Fermi level the density of states, per eV and atom and averaged over about 0.1 eV, is highest (1.26) at +1.15 eV. Within 1.5 eV of the Fermi level it is lowest (0.40) at −0.25 eV.", "The rest of the states lies in shells that aren't named, such as most elements' outer s, or in no orbital, as between the atoms. At the Fermi level it is so large that the named shells are a poor description. Most metals' empty p shells aren't projected on, so their neighbours' counts and shares take in part of that weight."]}, "run_times": {"this_property": ["Our DFT code, r²SCAN single point with density of states (5 atoms, 11×11×11 k-mesh, 20×20×20 k-mesh for the density of states): 15 s on 16 vCPUs (AMD EPYC)."]}}